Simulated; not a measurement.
{"formula": "CaSe", "space_group": "Fm-3m", "property": "a first look at the phonon spectrum and its stability", "method": {"name": "harmonic phonons in a learned potential, starting from the crystal as relaxed in r²SCAN+rVV10", "program": "the learned potential PET-OMAD", "settings": {"potential": "PET-OMAD"}, "run_in": "PET-OMAD", "by_quantity": ["standard entropy: PET-OMAD, harmonic, on a structure that the potential relaxed and DFT didn't, at 298 K", "heat capacity: PET-OMAD, harmonic, at constant volume, on a structure that the potential relaxed and DFT didn't, at 298 K", "highest phonon at Γ without LO–TO splitting: PET-OMAD, harmonic, on a structure that the potential relaxed and DFT didn't"], "in_general": "The potential, and not DFT, relaxes the crystal. Force constants come from moving each atom in a supercell. A potential has no electric fields or spins, so the LO–TO splitting is missing. In PET-MAD, 14 of 217 non-magnetic crystals known at room temperature have imaginary modes, and nine in ten of the stable ones' entropies lie within 8% of measured ones (CRC Handbook; Robie and Hemingway, 1995). The potential gives the forces, and no DFT is run. Our own scripts relax the crystal, and find the force constants and frequencies at the calculated wavevectors. phonopy interpolates, and the scripts sum over its modes."}, "notes": ["Dispersion: every mode's frequency in cm⁻¹ along three lines from Γ, in the reciprocal axes of the conventional cell, up to the wave that doubles the primitive cell. A point with * is interpolated."], "values": {"has_no_imaginary_phonon_by_a_learned_potential": true, "lowest_optical_phonon_at_Γ_(negative_if_imaginary)_by_a_learned_potential_in_cm⁻¹": 179, "highest_phonon_at_Γ_without_the_LO_shift_by_a_learned_potential_in_cm⁻¹": 179, "lowest_phonon_among_the_waves_that_double_the_cell_(negative_if_imaginary)_by_a_learned_potential_in_cm⁻¹": 79, "most_imaginary_phonon_(negative_or_0_if_there_is_none)_by_a_learned_potential_in_cm⁻¹": 0, "top_of_the_phonon_spectrum_by_a_learned_potential_in_cm⁻¹": 261, "mean_phonon_frequency_by_a_learned_potential_in_cm⁻¹": 147, "ratio_of_the_lowest_phonon_gap's_upper_edge_to_its_lower_(1_if_there_is_no_gap)_by_a_learned_potential": 1, "zero-point_energy_by_a_learned_potential_in_meV_per_atom": 27.4, "vibrational_entropy_at_298_K_by_a_learned_potential_in_J/(K·mol_of_atoms)": 35.6, "harmonic_heat_capacity_at_298_K_by_a_learned_potential_in_J/(K·mol_of_atoms)": 23.8}, "structure": {"cell": {"a": 5.909}, "sites": [["Ca", "4a", 0, 0, 0], ["Se", "4b", 0.5, 0.5, 0.5]], "relaxed_in": "r²SCAN+rVV10", "starting_structure": "a measured one from the Crystallography Open Database"}, "notes_on_the_results": {"notes": ["Harmonic phonons in the learned potential PET-OMAD, which learned PBEsol, from moving each atom in a supercell at least 20 Å across. The potential itself relaxed the crystal, to 25.26 Å³ per atom, and every value here is for that structure, which DFT didn't relax. The potential has no electric fields, so a polar insulator's LO–TO splitting is missing, and the top of its spectrum may be too low.", "Stability: no mode is imaginary at the wavevectors that were calculated, and the interpolation finds none between them, though it can miss a weak instability to a uniform strain.", "At Γ the optical modes are at 179 (×3) cm⁻¹. The whole spectrum's top is 261 cm⁻¹.", "On the zone's boundary, where a wave doubles the cell, the lowest mode at each point is 79 cm⁻¹ at X and 119 cm⁻¹ at L. The softest has 69% of its kinetic energy on Se and 31% on Ca, and moves the atoms mostly across the wavevector.", "The spectrum has no gap wider than 6 cm⁻¹.", "The mean frequency is 147 cm⁻¹. By element it is 171 for Ca and 124 for Se. At 298 K the root-mean-square displacement along one axis is 0.099 Å for Ca and 0.094 Å for Se.", "The zero-point energy is 27.4 meV per atom, and the vibrational free energy, with it, is −29 meV per atom at 298 K, −170 at 600 K and −417 at 1000 K. At 298 K the entropy is 35.6 and the heat capacity at constant volume 23.8 J/(K·mol of atoms), which is 95% of 3R. These leave out anharmonicity, thermal expansion and any part of the electrons or spins.", "Along (ζ, 0, 0), ζ = 0: 0 (×3), 179 (×3); ζ = 1/4*: 40 (×2), 71, 183 (×2), 223; ζ = 1/2: 60 (×2), 130, 182 (×2), 210; ζ = 3/4*: 74 (×2), 138, 183 (×2), 186; ζ = 1: 79 (×2), 117, 184 (×2), 192.", "Along (ζ, ζ, 0), ζ = 0: as above; ζ = 1/4: 49, 68, 90, 171, 181, 254; ζ = 1/2: 87, 118, 144, 152, 186, 221; ζ = 3/4: 99, 110, 122, 172, 190, 197; ζ = 1: 79 (×2), 117, 184 (×2), 192.", "Along (ζ, ζ, ζ), ζ = 0: as above; ζ = 1/8*: 41 (×2), 55, 179 (×2), 228; ζ = 1/4*: 76 (×2), 100, 173 (×2), 261; ζ = 3/8*: 104 (×2), 142, 161 (×2), 249; ζ = 1/2: 119 (×2), 153 (×2), 154, 249."]}, "run_times": {"this_calculation": ["The learned potential PET-OMAD, relaxation, and finite-displacement phonons in a supercell (256 atoms, 12 displacements): 22 s on 4 vCPUs (AMD EPYC).", "phonopy, phonon spectrum and thermal properties from given force constants (2 atoms): 2 s on 4 vCPUs (AMD EPYC).", "phonopy, phonon dispersion from given force constants (2 atoms): 2 s on 4 vCPUs (AMD EPYC).", "Together these used 1.7 vCPU-minutes."]}}